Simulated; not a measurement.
{"formula": "Y2IrCuGa4", "space_group": "Amm2", "property": "orbital make-up of the electronic states", "method": {"name": "r²SCAN, with Löwdin's projections of the states", "program": "our DFT code", "known_error": "In our tests on 61 crystals, our DFT code and VASP agreed within 0.05 eV on a centre and 1 point on a share nine times in ten, but another choice of orbitals often changes a share by 10 to 60% of itself, and typically moves a centre by 0.1 eV, or by 0.3 for an early metal's d and 0.7 for a metal's p."}, "notes": ["Our DFT code projects the states on free atoms' orbitals, made orthogonal by Löwdin's method, and our own script averages over energy, so counts and shares are approximate.", "A shell's centre is the mean energy of the middle 80% of its filled states, over all its element's atoms, and its marks are the means around their 10% and 90% points. Its count includes its share of the bonds, so a formally empty shell has one too.", "Energies are from the Fermi level, and states are counted down to −12 eV, or −17 for Y 4d, Ga 4s and Ga 4p. A shell may have gaps between its marks, so its centre is a mean and needn't be a level. Weight in a distant band can pull a mark far out, and the centre too.", "Densities of states are of both spins, and are converged to about 5%, except beside narrow peaks and in dips. Those at the Fermi level are averaged over about 0.1 eV, so beside a steep edge they take in its tail.", "The rest of the states lies in shells that aren't named, such as most elements' outer s, or in no orbital, as between the atoms. Most metals' empty p shells aren't projected on, so their neighbours' counts and shares take in part of that weight.", "The d shell of Y is wide enough to take in part of the neighbours' states, so its weight in the filled states and at the Fermi level can be too high.", "These states are calculated without spin–orbit coupling, which would split Ir 5d."], "values": {"filled_shells": {"Y 4d": {"electrons_per_atom": 2.1, "centre_eV": -2.58, "lower_mark_eV": -7.0, "upper_mark_eV": -0.3}, "Ir 5d": {"electrons_per_atom": 8.0, "centre_eV": -2.74, "lower_mark_eV": -4.6, "upper_mark_eV": -1.1}, "Cu 3d": {"electrons_per_atom": 9.6, "centre_eV": -3.52, "lower_mark_eV": -4.2, "upper_mark_eV": -2.7}, "Ga 4s": {"electrons_per_atom": 1.1, "centre_eV": -6.74, "lower_mark_eV": -9.2, "upper_mark_eV": -2.3}, "Ga 4p": {"electrons_per_atom": 2.3, "centre_eV": -3.05, "lower_mark_eV": -7.2, "upper_mark_eV": -0.6}}, "states_at_the_fermi_level_per_eV_per_atom": 0.35, "mean_states_per_eV_per_atom_in_ranges_from_the_fermi_level": {"−1.5 to 0 eV": 0.54, "−0.3 to 0 eV": 0.39, "0 to 0.3 eV": 0.31, "0 to 1.5 eV": 0.29}, "shares_at_the_fermi_level_percent": {"Y 4d": 40, "Ga 4p": 35, "Ir 5d": 12, "Ga 4s": 3, "Cu 3d": 3, "the rest": 7}, "states_at_the_fermi_level_per_eV_per_atom_of_its_element": {"Y 4d": 0.56, "Ir 5d": 0.34, "Cu 3d": 0.077, "Ga 4s": 0.024, "Ga 4p": 0.24}}, "structure": {"cell": {"a": 6.662, "b": 4.224, "c": 10.175}, "sites": [["Y", "2a", 0, 0, 0], ["Y", "2b", 0.5, 0, 0.1577], ["Ir", "2a", 0, 0, 0.2855], ["Cu", "2b", 0.5, 0, 0.8718], ["Ga", "4c", 0.1989, 0, 0.7165], ["Ga", "4c", 0.3085, 0, 0.4432]], "relaxed_in": "r²SCAN", "starting_structure": "a calculated one from the Open Quantum Materials Database"}, "ground_state": {"method": "r²SCAN", "program": "our DFT code", "energy_above_hull_meV_per_atom": 4, "magnetic_order": "none"}, "notes_on_the_results": {"notes": ["Within 1.5 eV of the Fermi level the density of states, per eV and atom and averaged over about 0.1 eV, is highest (0.63) at −0.50 eV. Within 1.5 eV of the Fermi level it is lowest (0.22) at +1.35 eV."]}, "run_times": {"this_property": ["Our DFT code, r²SCAN single point with density of states (8 atoms, 486 k-points, 2,890-point k-mesh for the density of states): 61 s on 16 vCPUs (AMD EPYC)."]}}